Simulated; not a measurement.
{"formula": "InSb", "space_group": "F-43m", "property": "a dopant's or impurity's charge states, levels and formation energy", "of": {"defect": "interstitial Au"}, "series": ["Guests between the atoms in InSb (F-43m)", "Au between the atoms in different crystals"], "results": {"r²SCAN+rVV10": {"method": {"name": "r²SCAN+rVV10 supercell at one k-point, searched from several starting structures in PBEsol, corrected for its size, and set against HSE06's band edges, with the energies of the states that are stable or nearly so from a larger supercell of 128 atoms at four k-points", "program": "VASP 6.6.1 for the supercells and the alignment of the band edges, and our DFT code for the host's permittivities, gap in HSE06 and competing phases, with our own scripts for the search, the relaxations and the size correction", "known_error": "As it's run here, against 10 measured levels of interstitials (all in Si or Ge), this method was 0.08 eV off on average, or 7% of the gap (18% at worst), where guessing mid-gap is 27% off. Any that it didn't find in the gap (2) count as at its edge. That passed our mark. As it's run here, against 33 measured levels of 4d and 5d metals on a site (21 in Si or Ge), this method was 0.18 eV off on average, or 14% of the gap (35% at worst), and mostly too high, where guessing mid-gap is 26% off. Any that it didn't find in the gap (5) count as at its edge. That passed our mark. For impurities of all sorts it missed our pass mark in Ge, since it lacked over a fifth of the levels and it often mistook the change from one guest to another: 29 levels were 24% of the gap off on average, and mostly too high. The tests of the method as it's run here weren't blind: the calculation, and our rules for which values count, were refined after results on those cases had been seen, though nothing was fitted to them. Formation energies were checked only for 8 interstitial 3d metals in Si, and were 0.43 eV (16%) from measured ones on average, and mostly too low.", "formation_energies": "They are VASP's, all raised by 0.01 eV, which is our DFT code's difference from it on single points at a charge of +1, each with its own elements. That is because VASP's PAW files here are lighter."}, "values": {"host_band_gap_in_HSE06_eV": 0.36, "stable_charges": [1, 0], "transition_levels": [{"charges": "+1/0", "rests_on": "a hydrogen-like model with r²SCAN's band mass", "above_valence_band_eV": 0.36, "below_conduction_band_eV": 0.0, "kind": "shallow donor"}], "formation_energy_with_fermi_level_at_valence_band_top_eV": {"+1": 0.89, "0": 1.25}, "formation_energy_with_fermi_level_in_mid_gap_eV": 1.07, "growth_for_these_energies": {"favours_the_defect": "most", "chemical_potentials_from_elements_at_0_K_eV": {"Au": -0.14}, "in_equilibrium_with": ["solid AuSb₂ from the Materials Project", "solid AuIn from OQMD"]}}, "bader_charges": {"method": "Bader's partition of r²SCAN+rVV10's density in our DFT code, on VASP's structures and spins, in units of e. They are usually much smaller than formal charges.", "by_the_cell's_charge": {"+1": {"guest": -0.48, "nearest_neighbours": [{"element": "In", "count": 3, "mean_charge": 0.57, "in_the_perfect_crystal": 0.53}, {"element": "Sb", "count": 3, "mean_charge": -0.41, "in_the_perfect_crystal": -0.53}]}}}, "second_code": {"method": "Our DFT code repeated the stable states in r²SCAN+rVV10 as single points on VASP's structures and spins, with its own PAW files and its own energies of the elements. It then searched each for a lower electronic state, with the spin free and the atoms held. The structures, the band edges, any change in a larger supercell and any hydrogen-like estimate are taken from the first calculation, so those aren't checked.", "formation_energy_from_the_elements_in_mid_gap": {"VASP_eV": 0.93, "dft_eV": 0.93, "difference_as_percent": 1.0}, "search_by_charge": {"+1": "It found no state more than 0.05 eV lower."}}}, "HSE06": {"method": {"name": "HSE06 supercell at one k-point, with the atoms relaxed from where r²SCAN+rVV10 left them after a search in PBEsol, and corrected for its size, with r²SCAN+rVV10's changes of energy in a larger supercell of 128 atoms at four k-points", "program": "Our DFT code, after the semilocal runs in VASP 6.6.1, with our own scripts for the search, the relaxations and the size correction", "known_error": "As it's run here, against 9 measured levels of interstitials (all in Si or Ge), this method was 0.13 eV off on average, or 12% of the gap (28% at worst), where guessing mid-gap is 26% off. Any that it didn't find in the gap (2) count as at its edge. That missed our pass mark, since it lacked over a fifth of the levels. It gave no value for 1 more. As it's run here, against 33 measured levels of 4d and 5d metals on a site (21 in Si or Ge), this method was 0.12 eV off on average, or 10% of the gap (32% at worst), and mostly too high, where guessing mid-gap is 26% off. Any that it didn't find in the gap (6) count as at its edge. That passed our mark. For impurities of all sorts it missed our pass mark in Ge, since it lacked over a fifth of the levels and it often mistook the change from one guest to another: 30 levels were 24% of the gap off on average, and mostly too high. The tests of the method as it's run here weren't blind: the calculation, and our rules for which values count, were refined after results on those cases had been seen, though nothing was fitted to them."}, "values": {"host_band_gap_eV": 0.36, "stable_charges": [1, 0], "transition_levels": [{"charges": "+1/0", "rests_on": "a hydrogen-like model with r²SCAN's band mass", "above_valence_band_eV": 0.36, "below_conduction_band_eV": 0.0, "kind": "shallow donor"}]}}, "DD-RSH-CAM": {"method": {"name": "DD-RSH-CAM supercell at one k-point, with the atoms relaxed from where r²SCAN+rVV10 left them after a search in PBEsol, and corrected for its size, with r²SCAN+rVV10's changes of energy in a larger supercell of 128 atoms at four k-points", "program": "Our DFT code, after the semilocal runs in VASP 6.6.1, with our own scripts for the search, the relaxations and the size correction", "known_error": "As it's run here, against 9 measured levels of interstitials (all in Si or Ge), this method was 0.23 eV off on average, or 20% of the gap (54% at worst), and mostly too high, where guessing mid-gap is 26% off. Any that it didn't find in the gap (2) count as at its edge. That missed our pass mark, since it lacked over a fifth of the levels. It gave no value for 1 more. As it's run here, against 31 measured levels of 4d and 5d metals on a site (21 in Si or Ge), this method was 0.17 eV off on average, or 13% of the gap (32% at worst), and mostly too high, where guessing mid-gap is 25% off. Any that it didn't find in the gap (6) count as at its edge. That passed our mark. It gave no value for 2 more. For impurities of all sorts it missed our pass mark in Ge, since it lacked over a fifth of the levels and it often mistook the change from one guest to another: 30 levels were 23% of the gap off on average, and mostly too high. The tests of the method as it's run here weren't blind: the calculation, and our rules for which values count, were refined after results on those cases had been seen, though nothing was fitted to them."}, "values": {"host_band_gap_eV": 0.44, "stable_charges": [1, 0], "transition_levels": [{"charges": "+1/0", "rests_on": "a hydrogen-like model with r²SCAN's band mass", "above_valence_band_eV": 0.44, "below_conduction_band_eV": 0.0, "kind": "shallow donor"}]}}}, "agreement": "The functionals r²SCAN+rVV10, HSE06 and DD-RSH-CAM agree that this defect can turn positive (a donor level), and that it is stable at a charge of +1 and 0. A level counts here however deep it is, and needn't dope the crystal. The one level that can be compared is (+1/0): r²SCAN+rVV10, HSE06 and DD-RSH-CAM make it shallow by the same hydrogen-like model, and differ by under 1% of the gap. These results aren't independent: the hybrids start from r²SCAN+rVV10's structures and spins, or from each other's, and try no other charge, and r²SCAN+rVV10 takes HSE06's band edges.", "formation_energy_from_the_elements_in_mid_gap": {"about": "The guest comes from its element at 0 K, and any atom that it replaces returns to its own, so no compound limits their chemical potentials. The Fermi level is in the middle of HSE06's gap, and each method has its own lowest charge there. The elements have r²SCAN's structures and magnetic orders in each method, but for weak moments and moves worth under 0.05 eV, and any change that r²SCAN found in a larger supercell is added in each. Unless it's noted otherwise, the r²SCAN and rev-vdW-DF2 values are VASP's, shifted by our DFT code's difference from it on single points in r²SCAN. The HSE06 value comes from the same code and supercells as its levels, with no dispersion forces. The rev-vdW-DF2 value comes from single points in VASP on r²SCAN's structures and spins, at each charge within 0.5 eV of the lowest in r²SCAN. HSE06's and rev-vdW-DF2's formation energies haven't been checked against measurements.", "r²SCAN+rVV10": {"program": "VASP, shifted towards our DFT code", "charge": 1, "energy_eV": 0.93}, "HSE06": {"program": "our DFT code", "charge": 1, "energy_eV": 0.93, "by_charge_with_fermi_level_at_valence_band_top_eV": {"+1": 0.75}}, "rev-vdW-DF2": {"program": "VASP, shifted towards our DFT code", "charge": 1, "energy_eV": 0.92}, "agreement": {"on_the_sign": "they agree", "spread_eV": 0.01, "spread_as_percent_of_the_mean_size": 1}}, "explaining_quantities": {"about": "These are for the first supercell, and the charges that came out stable, except those whose energy is only an estimate. Each functional relaxes from the last one's structure, and stops once it's predicted to gain under 8 meV more (16 in r²SCAN, after its first step), so distances may be a few hundredths of an Å off its own minimum, or still the last one's. One k-point can split bonds that should be equal, by as much as 6% for a soft centre in a narrow gap, and so a splitting of that size doesn't show a real distortion. A guest's move off its site may be false too. Orbitals are Kohn–Sham ones at the supercell's one k-point, which misses the band edges, and count from that functional's own valence-band top with no correction for the cell's charge, so they aren't transition levels. The nearest atoms needn't all be bonded.", "host_band_edges_on_r²SCAN+rVV10's_structure_with_the_mean_potentials_aligned": {"r²SCAN+rVV10": {"valence_band_top_eV": 0.0, "conduction_band_bottom_eV": 0.11}, "HSE06": {"valence_band_top_eV": -0.2, "conduction_band_bottom_eV": 0.16}}, "host_static_permittivity_in_HSE06_principal_values": [16.0, 16.0, 16.0], "r²SCAN+rVV10": {"moments_and_shares": "within VASP's atomic spheres", "by_charge": {"+1": {"no_atom_moved_in_this_functional": true, "nearest_atoms_Å": {"Sb": [2.78, 2.79, 2.8], "In": [2.83, 2.87, 2.87]}, "largest_move_of_a_host_atom_Å": 0.17, "the_cell's_moment_μB": 0, "highest_filled_orbital": {"eV": -0.11, "percent_on_the_guest": 2}, "lowest_empty_orbital": {"eV": 1.04, "percent_on_the_guest": 15}}}}, "HSE06": {"moments_and_shares": "Hirshfeld's and Voronoi's, in our DFT code", "by_charge": {"+1": {"no_atom_moved_in_this_functional": true, "nearest_atoms_Å": {"Sb": [2.78, 2.79, 2.8], "In": [2.83, 2.87, 2.87]}, "largest_move_of_a_host_atom_Å": 0.17, "the_cell's_moment_μB": 0, "highest_filled_orbital": {"eV": -0.17, "percent_on_the_guest": 1}, "lowest_empty_orbital": {"eV": 1.4, "percent_on_the_guest": 10}}}}, "DD-RSH-CAM": {"moments_and_shares": "Hirshfeld's and Voronoi's, in our DFT code", "by_charge": {"+1": {"nearest_atoms_Å": {"Sb": [2.8, 2.8, 2.8], "In": [2.84, 2.88, 2.88]}, "largest_move_of_a_host_atom_Å": 0.17, "the_cell's_moment_μB": 0, "highest_filled_orbital": {"eV": -0.15, "percent_on_the_guest": 1}, "lowest_empty_orbital": {"eV": 1.42, "percent_on_the_guest": 10}}}}}, "structure": {"host": {"relaxed_in": "r²SCAN+rVV10", "relaxed_by": "our DFT code", "cell": {"a": 6.521}, "sites": [["In", "4a", 0, 0, 0], ["Sb", "4c", 0.25, 0.25, 0.25]], "starting_structure": "a measured one from the Crystallography Open Database"}, "defect_in_r²SCAN+rVV10": {"supercell_vectors_Å": [[9.781, 0.0, -9.781], [0.0, 9.781, -9.781], [9.781, 9.781, 0.0]], "the_16_nearest_atoms_from_the_guest_by_charge_Å": {"+1": [["Sb", -2.45, -0.88, -0.98], ["Sb", 0.94, -0.94, 2.46], ["Sb", 0.98, 2.45, -0.93], ["In", -0.81, -2.6, 0.77], ["In", 2.64, 0.77, 0.8], ["In", -0.75, 0.82, -2.65], ["Sb", -2.29, 2.32, 2.3], ["In", -0.69, 4.01, 0.72], ["In", -4.02, 0.76, 0.71], ["In", -0.71, 0.74, 4.03], ["In", 2.48, -2.46, -2.48], ["Sb", 0.87, -4.13, -0.88], ["Sb", 4.18, -0.89, -0.88], ["Sb", 0.89, -0.87, -4.18], ["Sb", -2.43, -4.14, 2.43], ["Sb", 4.18, 2.44, 2.43]]}}}, "notes": {"on all the methods": ["Charges from +3 to −1 were calculated, in a supercell of 54 atoms whose images lie 13.8 Å apart. There, at one mean-value k-point, away from Γ, VASP relaxed 42 defect structures with PBEsol, and then, with r²SCAN+rVV10, the best at each charge that the defect held. A relaxation stops, often at its first step in the second functional, once it is predicted to gain under 4 meV more in the first or 8 meV in the second (16 after its first step), and that gain is counted. One that runs out of steps may have up to 50 meV left. The size correction (after Kumagai and Oba) uses a static permittivity of 16.0, from our DFT code's perturbation theory with HSE06. That permittivity may not be converged. Of the structures in PBEsol, 24 began from random places, at a charge of +1. An earlier best structure at each such charge was also relaxed further in PBEsol, towards a tolerance of 0.2 meV. Where PBEsol left other forms near the best there, the lowest few were relaxed in r²SCAN+rVV10 too. Last, four in PBEsol began from the best structure of a nearby charge. That stage found no clearly lower state that is counted. Since the first supercell's size can decide between close structures, two more of them, at a charge of +1, were relaxed in r²SCAN+rVV10 in a larger one too. No clearly lower state came of that.", "Only its likeliest places and some random ones were calculated, so a lower one may have been missed.", "A guest that takes a host atom's site, and leaves that atom between the others, can count as this defect too, but the search often misses such forms. The values aren't compared with those of the two as separate defects, which may cost less.", "With so narrow a gap in r²SCAN the bands are far from parabolic, so the band mass is rough, and so is a shallow level's depth.", "Only the nearest neighbours are listed, so longer bonds may be left out.", "Every value leaves out spin–orbit coupling. It is strong in the 5d shell of Au, so any level or spin that involves that shell is less sure.", "The host was relaxed with its symmetry kept. On a coarser k-mesh that both codes took, VASP's gap with the supercell's PAW files differs from our DFT code's in HSE06 by +0.021 eV (+5.8%), and in DD-RSH-CAM by +0.098 eV (+22.5%). The conduction-band bottom is set by our DFT code's gap, so depths below it from VASP's cells would change by as much against VASP's own.", "DD-RSH-CAM's share of exact exchange comes from the electronic permittivity in HSE06, since r²SCAN nearly closes the gap, and wasn't made self-consistent. Fitted to the screening in the random-phase approximation on r²SCAN's bands, its inverse range is 1.12 Å⁻¹.", "Spin–orbit coupling closes the host's gap in r²SCAN, or nearly does, and may invert its bands, so that gap's change may understate how far the edges move.", "The search can still miss a lower structure. In 91 settled defects of a random sample, twelve further random starting structures at each charge that they held lowered the least energy at some Fermi level by over 0.1 eV in 11, in r²SCAN's first supercell. The median of those falls was 0.4 eV (17% of the gap), and the largest 1.9 eV. Counting unstable charges too, 27 of 424 states fell by over 0.1 eV. This record's search had one more round than was tested there, and how often that still misses a structure wasn't measured.", "To scale any error here, 0.1 eV is 28% of this crystal's gap in HSE06. The tests and other runs of ours that the methods' notes cite mostly used earlier builds of the programs."], "on r²SCAN+rVV10": ["Aligned by the mean electrostatic potential, HSE06's valence-band top lies 0.20 eV below r²SCAN+rVV10's, and its conduction-band bottom 0.05 eV above r²SCAN+rVV10's, whose gap is 0.11 eV with the supercell's settings. Spin–orbit coupling is left out, and may narrow that gap by up to a few tenths of an eV. Unless it is said below, a deep level stays put while those edges move, so its depth changes by that edge's shift.", "With r²SCAN+rVV10, VASP also relaxed the states that are stable or nearly so in a larger supercell, of 128 atoms whose images lie 18.4 Å apart, and corrected them likewise. That changed their energies by +0.12 eV at +1. In that cell they and the perfect crystal were last relaxed with four k-points in place of one, which by itself changed their energies by up to 0.05 eV. The results include those changes, while the structures are the first cell's. Any other charge takes the change of the nearest one that was repeated. Counting from the valence-band top, the first cell alone gave (+1/0) shallow, under 0.01 eV from the conduction-band bottom by a hydrogen-like model. A still larger cell might move the formation energy by up to as much again, either way.", "The level (+1/0) is shallow: no deeper state of its electron was found by a search that began in PBEsol, and a hydrogen-like model with a calculated band mass of 0.045 free-electron masses binds it by under 0.01 eV.", "At a charge of +1, it has 3 Sb at 2.79 Å and 3 In at 2.83 to 2.87 Å.", "From its element at 0 K, whatever else that would form, it costs 0.14 eV less.", "Where Au has a partly filled d or f shell, its levels are less sure, since r²SCAN misplaces such a shell.", "With the Fermi level at the valence-band top, the formation energy is 2.81 eV at a charge of −1. By these runs that charge is never stable, and in a larger cell the defect may not keep it.", "The chemical potentials rest on energies at 0 K in r²SCAN+rVV10, by our DFT code, of the elements, the host and any competing phases, each relaxed within its symmetry and searched for lower magnetic states in small cells. Those phases were picked from lists of known and predicted crystals by earlier calculations and learned potentials' estimates, so one may have been missed. Unmeasured cells that seem to be only the host with a little of the guest weren't counted.", "The potentials depend on a compound of which our lists have no measured structure. If it isn't really so stable, the defect would usually cost less."], "on HSE06": ["Our DFT code then relaxed the perfect cell and three of the defect's structures in HSE06, on the same lattice but without dispersion forces. The perfect cell's atoms hardly moved. The valence-band top is the perfect cell's highest level, moved by HSE06's step from its k-point to the true top, and the gap of 0.4 eV is HSE06's by our DFT code. Spin–orbit coupling is left out, and may narrow that gap by up to a few tenths of an eV.", "At each structure's end our DFT code searched for a lower electronic state, with the net spin free. The atoms were held in that search, so it can miss a state that is lower only once they have moved. For the states that count it found none more than 0.03 eV lower.", "With r²SCAN+rVV10, VASP also relaxed the states that are stable or nearly so in a larger supercell, of 128 atoms whose images lie 18.4 Å apart, and corrected them likewise. That changed their energies by +0.12 eV at +1. In that cell they and the perfect crystal were last relaxed with four k-points in place of one, which by itself changed their energies by up to 0.05 eV. HSE06 wasn't run in that cell, and its energies at those charges are given the same changes. Any other charge takes the change of the nearest one that was repeated.", "As the Fermi level rises through the gap, the defect's charge goes from +1 to 0. (+1/0) is shallow: no deeper state of its electron was found, and a hydrogen-like model with a calculated band mass of 0.045 free-electron masses binds it by under 0.01 eV. No negative state was found to be stable in the gap.", "Counting from the valence-band top, the study from r²SCAN+rVV10's energies, in the same gap, has (+1/0) shallow, under 0.01 eV from the conduction-band bottom by a hydrogen-like model.", "At a charge of +1, it has 3 Sb at 2.79 Å and 3 In at 2.83 to 2.87 Å.", "The defect's own relaxation in HSE06 gained 0.00 eV at +1, 0.02 eV at 0 and 0.01 eV at −1.", "Where Au has a partly filled d or f shell, its levels are less sure, since its starting structures and spins come from semilocal functionals, and a hybrid too can misplace such a shell.", "A shallow level's depth isn't the hybrid's own, since the model takes the mass and permittivity that the study in r²SCAN used."], "on DD-RSH-CAM": ["Our DFT code then relaxed the perfect cell and three of the defect's structures in DD-RSH-CAM, on the same lattice but without dispersion forces. The perfect cell's atoms hardly moved. The valence-band top is the perfect cell's highest level, moved by DD-RSH-CAM's step from its k-point to the true top, and the gap of 0.4 eV is DD-RSH-CAM's by our DFT code. Spin–orbit coupling is left out, and may narrow that gap by up to a few tenths of an eV. DD-RSH-CAM's share of exact exchange falls from 100% at short range to 7% at long range, which is the inverse of the crystal's electronic permittivity, and is half way between at 0.4 Å.", "At each structure's end our DFT code searched for a lower electronic state, with the net spin free. The atoms were held in that search, so it can miss a state that is lower only once they have moved. For the states that count it found none more than 0.03 eV lower.", "With r²SCAN+rVV10, VASP also relaxed the states that are stable or nearly so in a larger supercell, of 128 atoms whose images lie 18.4 Å apart, and corrected them likewise. That changed their energies by +0.12 eV at +1. In that cell they and the perfect crystal were last relaxed with four k-points in place of one, which by itself changed their energies by up to 0.05 eV. DD-RSH-CAM wasn't run in that cell, and its energies at those charges are given the same changes. Any other charge takes the change of the nearest one that was repeated.", "As the Fermi level rises through the gap, the defect's charge goes from +1 to 0. (+1/0) is shallow: no deeper state of its electron was found, and a hydrogen-like model with a calculated band mass of 0.045 free-electron masses binds it by under 0.01 eV. No negative state was found to be stable in the gap.", "Counting from the valence-band top, the study from r²SCAN+rVV10's energies, in HSE06's gap of 0.4 eV, has (+1/0) shallow, under 0.01 eV from the conduction-band bottom by a hydrogen-like model.", "At a charge of +1, it has 3 Sb at 2.80 Å and 3 In at 2.84 to 2.88 Å.", "The defect's own relaxation in DD-RSH-CAM gained 0.01 eV at +1, 0.02 eV at 0 and 0.01 eV at −1.", "Where Au has a partly filled d or f shell, its levels are less sure, since its starting structures and spins come from semilocal functionals, and a hybrid too can misplace such a shell.", "A shallow level's depth isn't the hybrid's own, since the model takes the mass and permittivity that the study in r²SCAN used."]}, "run_times": ["HSE06 single point, with a search for lower states, in our DFT code (54 atoms): 862 s on 8 vCPUs (Intel Xeon).", "HSE06 relaxation, with a search for lower states, in our DFT code, 4 runs (54 to 55 atoms): 262 to 792 s each on 8 vCPUs (Intel Xeon).", "HSE06 band edges of the host in our DFT code (2 atoms): 27 s on 16 vCPUs (Intel Xeon).", "DD-RSH-CAM single point, with a search for lower states, in our DFT code (54 atoms): 407 s on 8 vCPUs (Intel Xeon).", "DD-RSH-CAM relaxation, with a search for lower states, in our DFT code, 4 runs (54 to 55 atoms): 444 to 2,499 s each on 8 vCPUs (AMD EPYC, Intel Xeon).", "DD-RSH-CAM band edges of the host in our DFT code (2 atoms): 105 s on 16 vCPUs (Intel Xeon).", "HSE06 single point of a reference in our DFT code (1 atoms): 9 s on 8 vCPUs (AMD EPYC).", "r²SCAN+rVV10 single point, with a search for lower states, in our DFT code, 2 runs (54 to 55 atoms): 63 to 180 s each on 8 vCPUs (AMD EPYC, Intel Xeon).", "r²SCAN+rVV10 single point of a reference in our DFT code (1 atoms): 5 s on 8 vCPUs (AMD EPYC)."]}